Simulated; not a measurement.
{"formula": "RbIn3S5", "space_group": "P2/m", "property": "Bader charges", "method": {"name": "r²SCAN+rVV10, with Bader's analysis of the density", "program": "our DFT code", "known_error": "In our tests on over 100 crystals, our DFT code's and VASP's mean charges of an element differed by 0.01 e in the median, and by about 0.3 e at most, in perchlorates, where our DFT code's match a calculation with all the electrons."}, "notes": ["Sites are numbered by element in the order of the structure's list, and are given only where an element's atoms differ by 0.05 e or more.", "A Bader charge is not an oxidation state: in a salt it's usually smaller, and in an alloy it also counts how the atoms share the space.", "Our own script averages the atoms' charges, and gives any maximum of the density on a bond between two like atoms of a non-metal or metalloid to those atoms.", "The remaining notes are on the crystal's structure and ground state.", "The gap in r²SCAN+rVV10 is typically 20 to 30% too narrow, by our tests."], "values": {"mean_charges_e": {"Rb": 0.84, "In": 1.41, "S": -1.02}, "charges_of_unlike_sites_e": {"In1": 1.44, "In2": 1.44, "In3": 1.43, "In4": 1.32, "In5": 1.45, "S1": -1.11, "S2": -1.03, "S3": -1.0, "S4": -1.02, "S5": -1.0, "S6": -1.0, "S7": -1.02, "S8": -1.0}, "mean_basin_volumes_Å3": {"Rb": 27.9, "In": 16.0, "S": 29.0}}, "structure": {"cell": {"a": 12.337, "b": 3.786, "c": 15.347, "beta": 112.49}, "sites": [["Rb", "1a", 0, 0, 0], ["Rb", "2n", 0.3628, 0.5, 0.5733], ["In", "1f", 0, 0.5, 0.5], ["In", "2m", 0.0202, 0, 0.7145], ["In", "2m", 0.3821, 0, 0.0697], ["In", "2n", 0.2778, 0.5, 0.273], ["In", "2n", 0.3251, 0.5, 0.8337], ["S", "1e", 0.5, 0.5, 0], ["S", "2m", 0.1188, 0, 0.4578], ["S", "2m", 0.2289, 0, 0.897], ["S", "2m", 0.3767, 0, 0.3735], ["S", "2m", 0.434, 0, 0.7812], ["S", "2n", 0.0586, 0.5, 0.2107], ["S", "2n", 0.1439, 0.5, 0.6782], ["S", "2n", 0.2667, 0.5, 0.1069]], "relaxed_in": "r²SCAN+rVV10", "starting_structure": "a calculated one from the Materials Project"}, "ground_state": {"method": "r²SCAN+rVV10", "program": "our DFT code", "energy_above_hull_meV_per_atom": 0, "magnetic_order": "none"}, "run_times": {"this_property": ["Our DFT code, r²SCAN+rVV10 single point with Bader charges (27 atoms, 60 k-points): 26 s on 16 vCPUs (AMD EPYC)."]}}